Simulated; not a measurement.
{"formula": "TlBH4", "space_group": "F-43m", "property": "orbital make-up of the electronic states", "method": {"name": "r²SCAN, with Löwdin's projections of the states", "program": "our DFT code", "known_error": "In our tests on 61 crystals, our DFT code and VASP agreed within 0.05 eV on a centre and 1 point on a share nine times in ten, but another choice of orbitals often changes a share by 10 to 60% of itself, and typically moves a centre by 0.1 eV, or by 0.3 for an early metal's d and 0.7 for a metal's p."}, "notes": ["Our DFT code projects the states on free atoms' orbitals, made orthogonal by Löwdin's method, and our own script averages over energy, so counts and shares are approximate.", "A shell's centre is the mean energy of the middle 80% of its filled states, over all its element's atoms, and its marks are the means around their 10% and 90% points. Its count includes its share of the bonds, so a formally empty shell has one too.", "Energies are from the valence-band top, and states are counted down to −12 eV, or −17 for Tl 6s, Tl 6p and B 2p. A shell may have gaps between its marks, so its centre is a mean and needn't be a level. Weight in a distant band can pull a mark far out, and the centre too.", "The shares of the highest filled and the lowest empty state are means over any states that are degenerate with them. Those within 0.3 eV can differ, since a flatter band nearby can outweigh that state.", "The rest of the states lies in shells that aren't named, such as most elements' outer s, or in no orbital, as between the atoms.", "These states are calculated without spin–orbit coupling, which would split Tl 6p.", "The remaining notes are on the crystal's structure and ground state.", "The gap in r²SCAN is typically 20 to 30% too narrow, by our tests.", "With spin–orbit coupling a gap in r²SCAN is usually too narrow, so it needn't be nearer the real one than the gap without."], "structure": {"cell": {"a": 6.784}, "sites": [["Tl", "4a", 0, 0, 0], ["B", "4b", 0.5, 0.5, 0.5], ["H", "16e", 0.3955, 0.3955, 0.3955]], "relaxed_in": "r²SCAN", "starting_structure": "a calculated one, made by putting other elements into a structure from the Materials Project or the Crystallography Open Database and relaxing it with the learned potential PET-OMat"}, "values": {"filled_shells": {"Tl 6s": {"electrons_per_atom": 2.0, "centre_eV": -2.39, "lower_mark_eV": -4.1, "upper_mark_eV": -0.3}, "Tl 6p": {"electrons_per_atom": 0.4, "centre_eV": -3.25, "lower_mark_eV": -7.2, "upper_mark_eV": -1.1}, "B 2p": {"electrons_per_atom": 2.8, "centre_eV": -1.66, "lower_mark_eV": -3.6, "upper_mark_eV": -0.6}, "H 1s": {"electrons_per_atom": 1.0, "centre_eV": -2.89, "lower_mark_eV": -7.1, "upper_mark_eV": -0.6}}, "shares_within_0.3_eV_of_the_valence_band_top_percent": {"Tl 6s": 43, "H 1s": 31, "B 2p": 22, "Tl 6p": 2, "the rest": 2}, "shares_within_0.3_eV_of_the_conduction_band_bottom_percent": {"Tl 6p": 77, "B 2p": 5, "H 1s": 5, "Tl 6s": 1, "the rest": 12}, "shares_of_the_highest_filled_state_percent": {"Tl 6s": 49, "H 1s": 30, "B 2p": 17, "Tl 6p": 2, "the rest": 2}, "shares_of_the_lowest_empty_state_percent": {"Tl 6p": 72, "B 2p": 10, "Tl 6s": 2, "H 1s": 2, "the rest": 15}}, "ground_state": {"method": "r²SCAN", "program": "our DFT code", "energy_above_hull_meV_per_atom": 8, "magnetic_order": "none"}, "run_times": {"this_property": ["Our DFT code, r²SCAN single point with density of states (6 atoms, 7×7×7 k-mesh, 14×14×14 k-mesh for the density of states): 9 s on 4 vCPUs (Intel Xeon)."]}}